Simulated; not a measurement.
{"formula": "C13H6HgN4OS2", "space_group": "C2/c", "property": "Bader charges", "method": {"name": "r²SCAN+rVV10, with Bader's analysis of the density", "program": "our DFT code", "known_error": "In our tests on over 100 crystals, our DFT code's and VASP's mean charges of an element differed by 0.01 e in the median, and by about 0.3 e at most, in perchlorates, where our DFT code's match a calculation with all the electrons."}, "notes": ["Sites are numbered by element in the order of the structure's list, and are given only where an element's atoms differ by 0.05 e or more.", "A Bader charge is not an oxidation state: in a salt it's usually smaller, and in an alloy it also counts how the atoms share the space.", "Our own script averages the atoms' charges, and gives any maximum of the density on a bond between two like atoms of a non-metal or metalloid to those atoms.", "The values leave out spin–orbit coupling.", "The remaining notes are on the crystal's structure and ground state.", "In a crystal of molecules, the gap in r²SCAN+rVV10 was typically 35 to 45% narrower than by G₀W₀ in our tests."], "structure": {"cell": {"a": 10.318, "b": 15.955, "c": 8.189, "beta": 94.78}, "sites": [["Hg", "4e", 0, 0.0688, 0.25], ["C", "4e", 0, 0.4015, 0.25], ["C", "8f", 0.0279, 0.2622, 0.3347], ["C", "8f", 0.0457, 0.3446, 0.3886], ["C", "8f", 0.0963, 0.3586, 0.5477], ["C", "8f", 0.1057, 0.2078, 0.5777], ["C", "8f", 0.127, 0.2875, 0.6431], ["C", "8f", 0.2183, 0.0927, 0.0042], ["O", "4e", 0, 0.4774, 0.25], ["N", "8f", 0.056, 0.1944, 0.4228], ["N", "8f", 0.2424, 0.1462, 0.9143], ["H", "8f", 0.1098, 0.4212, 0.5975], ["H", "8f", 0.1301, 0.1532, 0.6523], ["H", "8f", 0.1672, 0.2925, 0.7692], ["S", "8f", 0.1919, 0.0139, 0.1298]], "relaxed_in": "r²SCAN+rVV10", "starting_structure": "a measured one from the Crystallography Open Database"}, "values": {"mean_charges_e": {"Hg": 0.72, "C": 0.34, "O": -1.17, "N": -1.3, "H": 0.12, "S": 0.23}, "charges_of_unlike_sites_e": {"C1": 1.11, "C2": 0.61, "C3": -0.01, "C4": 0.0, "C5": 0.52, "C6": -0.01, "C7": 0.59}, "mean_basin_volumes_Å3": {"Hg": 25.1, "C": 10.0, "O": 19.2, "N": 18.2, "H": 6.0, "S": 26.3}}, "ground_state": {"method": "r²SCAN+rVV10", "program": "our DFT code", "energy_above_hull_meV_per_atom": 303, "magnetic_order": "none"}, "notes_on_the_results": {"notes": ["The remaining notes are on the crystal's structure and ground state.", "Its volume ends 5% smaller than in the measured structure from which it began. The calculation leaves out thermal and zero-point expansion."]}, "run_times": {"this_property": ["Our DFT code, r²SCAN+rVV10 single point with Bader charges (54 atoms, 64 k-points): 20 s on 16 vCPUs (AMD EPYC)."]}}